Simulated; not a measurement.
{"step": "Ru(PhEt)(chd)* → Ru(cyclo[C(CHCH3)CHCHCHCHCH])(chd)* + H*", "covered_by": "CO*, 12 in the cell, or 7.5 a nm²", "abbreviations": {"PhEt": "ethylbenzene, C8H10", "chd": "1,3-cyclohexadiene, C6H8"}, "face": "Ru(0001)", "about": "Part of a network of reactions for the thermal atomic layer deposition of Ru on itself. The slab was cut from the crystal at rev-vdW-DF2's lattice (a = 2.711, c = 4.276 Å), and is 6.4 Å thick, with its lowest 50% of atoms held. In rev-vdW-DF2's tests of this slab with Cl, CO and an adatom, a finer k-mesh than the energies' moved an energy of adsorption by up to 0.01 eV (0.5%), a wider cell (where the site was the same) by 0.01 eV (0.6%), and more held layers by 0.07 eV (3.3%), where the percentages are of those energies' mean size.", "method": "Plane-wave PAW DFT in our DFT code. rev-vdW-DF2 made the structures and vibrations, from starts that learned potentials proposed, and r²SCAN+rVV10, optB88-vdW and RPBE are single points on those structures. optB88-vdW is close kin to rev-vdW-DF2, so their agreement shows little. RPBE has no dispersion, so it binds large fragments too weakly, to the slab and to each other. A star marks what is adsorbed. Energies are electronic, with no zero-point energy unless they say so. PET-MAD ran with D3 dispersion. The slab is Ru100, with its lowest 50 atoms held, in a cell of 1.59 nm² by 27.5 Å, with a dipole correction. Its k-mesh is 2×2 shifted for structures and 3×3 shifted for energies, which are extrapolated from a Gaussian smearing of 0.2 eV. Each energy had a search for lower electronic states. rev-vdW-DF2's also tested for a magnet, and the other methods have spin only where it found one. In a bond or a structure the slab's atoms are marked (s) and the layer's (l), and z is from the slab's highest atom under the layer alone. Atoms count as bonded within 1.22 times the sum of their covalent radii plus 0.1 Å, and hollows of different stacking aren't told apart. Wavenumbers are with the slab held still, so by the reduced mass the stretch of a bond to one of its atoms is too low, by up to about half where that atom is much the lighter. The layer is held still too, so the stretch of a heavy atom's bond to one of its light atoms can be several times too low. The layer's copies are spectators, and whatever the equation names is added to them. Every structure has that same count, which stay whole on the slab but are arranged anew, and its energy is taken against the layer alone, as its own search arranged it, which needn't be the lowest way. What is added can squeeze the spectators into the rest of a small cell, which can cost more than on a wide face at this coverage. Only a metal atom that is added, bare or in a complex, may bond to spectators, and not if one of its ligands is their like. Any other bond to one counts as another species, and so as another step. Whether such a layer would form, or last at a process's temperature, isn't tested here. Each reactant and product is at its lowest found, in a cell of its own with the whole layer. But Ru(PhEt)(chd)* was sought by landing the free molecule, so a lower form may lie behind a barrier. A path may pass through such a form, and the values still count from the given one.", "the_layer_alone_in_rev-vdW-DF2": {"copies_by_their_bonds": {"C to 1 Ru": 9, "C to 3 Ru": 3}}, "search": "The learned potential PET-MAD began 18 scans and 40 guesses with the bonds half made, tried tops in 64 further arrangements of the spectators, and refined the lowest. DFT tried 3 of its lowest paths, and a lower one may exist. Moves between sites, of the spectators too, are taken to be faster than the step.", "known_errors": ["Against 15 barriers of small molecules on Ru, Rh, Ir and NiAl, derived from measurements (three are those of functionals that match molecular beams, one of them RPBE), the mean absolute error was 0.41 eV (46% of the mean size) in rev-vdW-DF2, 0.50 (55%) in r²SCAN+rVV10, 0.35 (39%) in optB88-vdW and 0.16 (18%) in RPBE. On average rev-vdW-DF2 put the 7 from the gas 0.56 eV (77%) too low, the 5 splittings on the surface 0.29 eV (31%) too low and the 3 recombinations 0.28 eV (22%) too high. In rev-vdW-DF2, 29 differences between them of over 0.2 eV (0.87 on average) were 58% off, and 86% had the right sign. So rev-vdW-DF2 missed our pass mark (0.2 eV and 25%, with differences under 50% off and 85% right in sign). RPBE met it. Trends between faces are barely tested. No measured case had a halogen, a precursor or a large ligand, or was on Mo or a silicide.", "In all 26 whole reactions that were checked against tabulated enthalpies (of metal halides, carbonyls and RuO₄), all four methods put the way from the gaseous precursor to the film too far uphill, by a mean 1.6 to 1.9 eV a molecule (47% to 57% of the mean size). Their spread doesn't show this error, and how it's shared among the steps is unknown.", "That check is of clean faces. Among spectators only two values were checked, water's binding among O on Ru and CO's barrier to burning among O on Rh (with 0.44 of a layer, against the measured 0.5), and the mean absolute error was 0.18 eV (20% of the mean size) in rev-vdW-DF2, 0.33 (37%) in r²SCAN+rVV10, 0.18 (21%) in optB88-vdW and 0.27 (30%) in RPBE. These are too few for a pass.", "A lower arrangement may exist. A fragment that is no step's reactant has seldom had such a start.", "Of 161 random states and tops on covered faces, a search twice as long from another seed found one lower by over 0.1 eV for 29 (18%), by 1.12 eV at most, and only a higher one for 25. It found one for 1 of the 2 that had none.", "In 14 random cases with no spin in the narrower cells, VASP's r²SCAN+rVV10 gave the saddles' heights over their two ends within 0.008 eV of this program's on average (1.0% of their mean size), and 0.04 eV at worst."], "outcome": "The top is a saddle that was converged on DFT's forces, with a negative curvature along its mode. DFT relaxations from its two sides gave the structures before and after it. Those could stop at 0.05 eV/Å, so either may be a shelf and no true minimum.", "top_above_the_reactants_eV": {"covered": {"rev-vdW-DF2": 0.48, "r²SCAN+rVV10": 0.58, "optB88-vdW": 0.71, "RPBE": 0.91, "range": "0.43 eV, 64% of their mean size (0.23 eV without RPBE)"}, "clean": {"rev-vdW-DF2": 0.29, "r²SCAN+rVV10": 0.29, "optB88-vdW": 0.37, "RPBE": 0.45}}, "top_above_the_free_molecule_eV": {"covered": {"rev-vdW-DF2": -1.49, "r²SCAN+rVV10": -1.77, "optB88-vdW": -1.09, "RPBE": 2.78, "range": "4.55 eV, 255% of their mean size (0.68 eV without RPBE)", "signs": "differ, but only by RPBE's"}, "clean": {"rev-vdW-DF2": -1.66, "r²SCAN+rVV10": -2.1, "optB88-vdW": -1.48, "RPBE": 0.84}}, "rise_of_the_top_from_the_clean_face_eV": {"rev-vdW-DF2": 0.17, "r²SCAN+rVV10": 0.34, "optB88-vdW": 0.38, "RPBE": 1.94, "range": "1.77 eV, 250% of their mean size (0.21 eV without RPBE)", "signs": "agree"}, "rates": {"about": "By transition-state theory, at kT/h over the highest in free energy of the top and the two sides, with no tunnelling, diffusion or count of equivalent paths. Where two fragments meet, a constant is per site, and is to be multiplied by both coverages. The adsorbate's atoms vibrate harmonically on a rigid slab, with imaginary modes and those under 50 cm⁻¹ raised to that, which understates the entropy of what is loosely bound. They leave out the layer's own vibrations and the entropy of its arrangements. The products apart have no energy here, so no rise to them is counted.", "°C": [200, 300, 400], "forward": {"rev-vdW-DF2_zero_point_change_to_the_top_eV": -0.16, "rev-vdW-DF2_prefactor_over_the_top_at_300_°C_per_s": "8.1e+12", "log10_rate_constant_per_s": {"rev-vdW-DF2": [9.4, 10.1, 10.6], "r²SCAN+rVV10": [8.3, 9.2, 9.8], "optB88-vdW": [6.9, 8.0, 8.8], "RPBE": [4.8, 6.3, 7.4], "range": [4.6, 3.8, 3.2], "range_without_RPBE": [2.5, 2.1, 1.8]}}, "from_the_gas": {"about": "Of an ideal gas that is trapped at every collision, and then either leaves or takes this step, on 15 sites a nm². It assumes a free way to where the path begins, which may be a ready hole in the layer, so the real chance may be orders of magnitude lower.", "collisions_per_site_and_s_at_10_Pa": [4800.0, 4300.0, 4000.0], "log10_chance_per_collision_if_the_way_in_is_free": {"rev-vdW-DF2": [0.0, 0.0, 0.0], "r²SCAN+rVV10": [0.0, 0.0, 0.0], "optB88-vdW": [0.0, 0.0, 0.0], "RPBE": [-34.3, -29.3, -25.7], "range": [34.3, 29.3, 25.7], "range_without_RPBE": [0.0, 0.0, 0.0]}}}, "in_rev-vdW-DF2": {"apart": {"Ru(PhEt)(chd)*": "C to 1 Ru (×4)", "H*": "H to 3 Ru"}, "along_the_path": {"before": {"eV_against_the_top_on_the_structures_mesh": -0.15, "parting_C6–H7_Å": 1.15, "bonded": "C to 1 Ru (×4)"}, "top": {"eV_against_the_top_on_the_structures_mesh": 0.0, "parting_C6–H7_Å": 1.48, "bonded": "C to 1 Ru (×7); H to 1 Ru"}, "after": {"eV_against_the_top_on_the_structures_mesh": -0.28, "parting_C6–H7_Å": 2.19, "bonded": "C to 1 Ru (×6); H to 3 Ru"}}, "at_the_top": {"bonds_to_the_slab_Å": {"C6–Ru(s)": [2.39], "H7–Ru(s)": [1.75], "C9–Ru(s)": [2.4], "C10–Ru(s)": [2.25], "C12–Ru(s)": [2.47], "C14–Ru(s)": [2.49], "C16–Ru(s)": [2.29], "C18–Ru(s)": [2.27]}, "own_bonds_Å": {"C2–C6": 1.51, "Ru1–C9": 2.38, "C6–C9": 1.46, "Ru1–C10": 2.27, "C9–C10": 1.47, "Ru1–C12": 2.29, "C10–C12": 1.47, "Ru1–C14": 2.13, "C12–C14": 1.46, "Ru1–C16": 2.31, "C14–C16": 1.46, "Ru1–C18": 2.31, "C9–C18": 1.47, "C16–C18": 1.47, "Ru1–C20": 2.13, "Ru1–C22": 2.13, "C20–C22": 1.43, "Ru1–C24": 2.17, "C22–C24": 1.43, "C24–C26": 1.52, "C26–C29": 1.54, "Ru1–C32": 2.16, "C20–C32": 1.43, "C29–C32": 1.51}, "bader_charge_e": 0.33, "bader_charges_e": {"Ru1": 0.66, "C2": 0.03, "C6": -0.06, "C9": -0.12, "C10": -0.21, "C12": -0.17, "C14": -0.15, "C16": -0.16, "C18": -0.19, "C20": -0.09, "C22": -0.09, "C24": -0.11, "C26": 0.05, "C29": 0.05, "C32": -0.1}, "work_function_eV": {"the_layer_alone": 6.45, "with_it": 5.04}, "wavenumbers_cm-1": "732i 38 42 59 78 94 96 106 139 151 155 193 208 218 246 267 310 315 359 371 386 395 428 438 453 515 518 524 550 558 572 598 719 770 819 824 831 850 861 864 874 894 911 918 922 935 944 956 987 990 991 999 1004 1047 1056 1082 1084 1108 1111 1133 1158 1173 1217 1232 1249 1269 1296 1302 1321 1342 1350 1358 1366 1390 1392 1416 1418 1424 1442 1448 1452 1569 2905 2917 2938 2947 2980 2991 3014 3044 3047 3050 3069 3073 3084 3085 3091 3118 3133", "to_the_nearest_spectators_Å": ["H11–O(l) 2.15", "H13–O(l) 2.26", "H19–O(l) 2.27"], "structure_Å": "Ru1 0.00 0.00 3.90; C2 -3.56 -1.39 3.22; H3 -4.35 -2.14 3.23; H4 -3.98 -0.45 2.86; H5 -3.22 -1.23 4.26; C6 -2.38 -1.86 2.38; H7 -3.18 -2.37 1.25; H8 -2.02 -2.85 2.67; C9 -1.27 -0.95 2.12; C10 0.11 -1.46 2.16; H11 0.29 -2.48 2.50; C12 1.26 -0.55 2.07; H13 2.23 -0.95 2.38; C14 1.06 0.88 2.27; H15 1.89 1.54 2.52; C16 -0.28 1.42 2.10; H17 -0.46 2.46 2.40; C18 -1.43 0.51 2.15; H19 -2.39 0.92 2.45; C20 1.37 -0.02 5.54; H21 2.44 0.05 5.34; C22 0.56 1.17 5.59; H23 1.00 2.15 5.44; C24 -0.85 0.95 5.65; H25 -1.50 1.82 5.50; C26 -1.41 -0.17 6.51; H27 -2.46 -0.34 6.25; H28 -1.40 0.16 7.56; C29 -0.59 -1.47 6.34; H30 -1.20 -2.26 5.86; H31 -0.31 -1.89 7.33; C32 0.66 -1.26 5.52; H33 1.24 -2.15 5.27; Ru(s) -2.28 -1.51 0.02; Ru(s) 0.44 -1.46 -0.07; Ru(s) 1.76 0.85 -0.12; Ru(s) -0.95 0.92 -0.03; O(l) 0.46 -4.61 2.65; O(l) 3.03 -3.05 2.60; O(l) -3.46 2.91 2.67"}}, "notes": ["In RPBE the reactant lies above the free molecule at this structure, so barriers and rates from that state mean little there."], "doubts": ["The barrier to getting through the layer from the gas has no estimate here, and may be what limits this step."], "run_times": ["a search for a fragment's layers with the learned potential PET-MAD (162 atoms): 6,387 s on 16 vCPUs (Intel Xeon).", "anneals by molecular dynamics, and relaxations with a learned potential, and not DFT (124 atoms): 108 s on one shared H100.", "relaxations with a learned potential, and not DFT (124 atoms): 2 s on one shared H100.", "rev-vdW-DF2 relaxation of a slab in our DFT code, 4 runs (124 atoms): 232 to 694 s each on 16 vCPUs (AMD EPYC).", "rev-vdW-DF2 single point on a slab in our DFT code, with a search for lower electronic states, 3 runs (124 atoms): 91 to 3,045 s each on 16 vCPUs (AMD EPYC, Intel Xeon).", "a search for a fragment's poses with the learned potential PET-MAD (133 atoms): 677 s on 16 vCPUs (AMD EPYC).", "a search for a step's saddles with the learned potential PET-MAD, 2 runs (133 to 157 atoms): 2,192 to 2,739 s each on 16 vCPUs (AMD EPYC).", "a search for a fragment's poses among spectators with the learned potential PET-MAD (157 atoms): 751 s on 16 vCPUs (Intel Xeon).", "rev-vdW-DF2 search for a saddle and its ends in our DFT code, with the learned potential PET-MAD choosing the steps (157 atoms): 9,530 s on 16 vCPUs (Intel Xeon).", "r²SCAN+rVV10 single point on a slab in our DFT code, with a search for lower electronic states, 2 runs (124 to 157 atoms): 524 to 1,275 s each on 16 vCPUs (AMD EPYC, Intel Xeon).", "optB88-vdW single point on a slab in our DFT code, with a search for lower electronic states, 2 runs (124 to 157 atoms): 166 to 215 s each on 16 vCPUs (AMD EPYC, Intel Xeon).", "RPBE single point on a slab in our DFT code, with a search for lower electronic states, 2 runs (124 to 157 atoms): 169 to 228 s each on 16 vCPUs (Intel Xeon).", "a run of our DFT code that needed more memory (157 atoms): 500 s on 16 vCPUs (Intel Xeon).", "rev-vdW-DF2 single point on a slab in our DFT code, with a search for lower electronic states (157 atoms): 669 s on 32 vCPUs (Intel Xeon).", "rev-vdW-DF2 force constants of an adsorbate by finite differences in our DFT code, 6 runs (157 atoms): 1,524 to 3,907 s each on 16 vCPUs (AMD EPYC, Intel Xeon)."]}